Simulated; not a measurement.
{"formula": "KTbP4O12", "space_group": "P2_1", "property": "piezoelectric response", "method": {"name": "r²SCAN, from the Berry phases and stresses of strained cells, the Born charges and the vibrations at Γ, at 0 K", "program": "our DFT code", "known_error": "In our tests of r²SCAN on three crystals like wurtzite, d₃₃ was 2 to 20% from the measured one, and a soft crystal's coefficients, or those whose electrons' and atoms' parts largely cancel, can be much further off; none of those tests used our PAW files with 4f in the core."}, "notes": ["The coefficients are the independent ones of one domain, in Voigt's notation, with x along a and y in the plane of a and b. e is for a held strain, and d for a free crystal. Both change sign in the inverted crystal.", "The remaining notes are on the crystal's structure and ground state.", "Tb is calculated as trivalent, with its 4f electrons held in the core, so their moment and levels are left out. Its PAW file is pslibrary's, regenerated with an added f projector that was set by agreement with VASP.", "Tb's filled 4f level can really lie above the anions' bands, and narrow the gap greatly.", "The gap in r²SCAN is usually too narrow, unless a real 4f level lies inside it."], "values": {"largest_longitudinal_e_C_per_m2": 0.34, "largest_longitudinal_d_pC_per_N": 4.7, "largest_shear_d_pC_per_N": 6.9, "size_of_hydrostatic_d_pC_per_N": 3.4, "largest_longitudinal_g_mV_m_per_N": 69.0, "largest_thickness_coupling_k2_percent": 1.7, "largest_shear_thickness_coupling_k2_percent": 2.0, "largest_clamped_film_e31f_C_per_m2": 0.37, "largest_harvesting_figure_GPa": 2.1, "e_C_per_m2": {"e14": -0.12, "e16": 0.05, "e21": -0.11, "e22": -0.34, "e23": 0.11, "e25": -0.21, "e34": -0.1, "e36": -0.06}, "d_pC_per_N": {"d14": -3.5, "d16": 0.9, "d21": -1.6, "d22": -4.7, "d23": 2.9, "d25": -5.2, "d34": -3.2, "d36": -1.7}, "elastic_constants_GPa": {"C11": 106, "C12": 20.5, "C13": 38.4, "C22": 102, "C23": 34.5, "C33": 116, "C44": 32.5, "C55": 55.5, "C66": 43.9, "C15": -8.7, "C25": -13.5, "C35": 2.3, "C46": -4.0}}, "structure": {"cell": {"a": 7.245, "b": 8.323, "c": 7.88, "beta": 91.68}, "sites": [["K", "2a", 0.2326, -0.0015, 0.2802], ["Tb", "2a", 0.2631, 0.3131, 0.757], ["P", "2a", 0.0637, 0.9377, 0.9044], ["P", "2a", 0.1158, 0.5656, 0.4006], ["P", "2a", 0.4009, 0.7304, 0.9022], ["P", "2a", 0.4978, 0.4637, 0.3803], ["O", "2a", 0.0264, 0.7205, 0.3529], ["O", "2a", 0.0363, 0.4254, 0.279], ["O", "2a", 0.074, 0.4097, 0.962], ["O", "2a", 0.1106, 0.509, 0.5791], ["O", "2a", 0.1805, 0.0835, 0.9274], ["O", "2a", 0.1886, 0.7804, 0.8895], ["O", "2a", 0.3243, 0.577, 0.3423], ["O", "2a", 0.3334, 0.0659, 0.615], ["O", "2a", 0.4136, 0.5678, 0.8261], ["O", "2a", 0.4655, 0.363, 0.533], ["O", "2a", 0.4739, 0.7594, 0.0782], ["O", "2a", 0.4903, 0.3551, 0.214]], "relaxed_in": "r²SCAN", "starting_structure": "a calculated one from the Materials Project"}, "ground_state": {"method": "r²SCAN", "program": "our DFT code", "energy_above_hull_meV_per_atom": 0, "magnetic_order_without_4f_moments": "none"}, "notes_on_the_results": {"notes": ["The longitudinal e is largest in size along b, at −0.34 C/m². Of that, +0.05 comes from the electrons with the atoms held, and −0.39 from the atoms' shifts.", "A plate's most nearly longitudinal thickness vibration has a coupling k² of up to 1.7%, with the plate's normal along b. Along it, the static permittivity with the cell held is 7.3, and the stiffness against stretching is 102 GPa. A shear thickness vibration's k² is up to 2.0%, with the normal along (x, y, z) = (−0.03, 0.70, 0.71). Its motion is along (x, y, z) = (0.35, 0.72, −0.59), with an e of 0.21 C/m² in size and a stiffness at zero field of 34.7 GPa. The static permittivity along that normal is 6.7.", "In a film that its substrate holds in the plane, the transverse coefficient e₃₁,f, which is the charge on its faces for a stretch in the plane, is up to 0.37 C/m² in size, with the film's normal along b. With that normal, e₃₁,f is +0.37 C/m² for a stretch along (x, y, z) = (−0.52, 0.00, 0.86), against −0.19 for one across that. Of the +0.37, 0.00 comes from the electrons with the atoms held, and +0.37 from the atoms' shifts, to which the vibration at 66 cm⁻¹ (79% K and 11% O, by kinetic energy) gives +0.35. The harvesting figure e₃₁,f²/ε is up to 2.1 GPa, with the normal along b, where the film's relative permittivity is 7.4.", "In size, the largest longitudinal d is 4.7 pC/N, along b. The largest voltage coefficient g of a plate with electrodes on its faces, which is d over the free crystal's permittivity, both along its normal, is 69.0 mV m/N, along b. The largest shear coefficient of any cut is 6.9 pC/N in size, with the field along b, and the shear in the plane normal to the field. The hydrostatic coefficient, which is the polarisation that an equal pressure on all sides gives, is 3.4 pC/N in size. For a field along the polar axis, in whichever sense gives the larger result, the least of the three principal strain coefficients is −4.1 pC/N."]}, "run_times": {"this_property": ["Our DFT code, r²SCAN DFPT Γ-point phonons, permittivity and Born charges with their ground state (36 atoms, 24 k-points): 60 min on 16 vCPUs (Intel Xeon).", "Our DFT code, r²SCAN single point with Berry-phase polarisation, 9 runs (36 atoms, 48 k-points): 12 to 35 s each on 16 vCPUs, summing to 4.0 min.", "Together these used 17 vCPU-hours."]}}